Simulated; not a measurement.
{"formula": "Cu2ZnSiTe3S", "space_group": "Cm", "property": "point defect", "of": {"defect": "Te on S's site"}, "method": {"name": "HSE06 supercell at one k-point, with the atoms held where r²SCAN left them after a search in PBEsol, and corrected for its size", "program": "VASP 6.6.1, with our DFT code for the band gap and the permittivities, and pydefect 0.10.1 for the correction", "known_error": "This sort of defect wasn't checked systematically, but donors' levels deeper than 0.1 eV were 0.3 eV from measured ones on average, and anion vacancies' 0.5 eV."}, "notes": ["Charges from +2 to −2 were calculated, in a supercell of 48 atoms whose images lie 10.8 Å apart. There, at one mean-value k-point, away from Γ, VASP relaxed 16 defect structures with PBEsol, and then, with r²SCAN, the best at each charge that the defect held. A relaxation stops, often at its first step in the second functional, once it is predicted to gain under 4 meV more in the first or 8 meV in the second, and that gain is counted. One that runs out of steps may have up to 50 meV left. The size correction (after Kumagai and Oba) uses a static permittivity of 11.8 to 12.3 by axis.", "An electron that might trap itself beside it wasn't sought. Only the nearest neighbours are listed, so longer bonds may be left out.", "The remaining notes are on the crystal's structure and ground state.", "r²SCAN puts Cu's and Ag's filled d levels too high, so such a compound's gap is typically 0.6 to 1.1 eV too narrow, and can close."], "structure": {"cell": {"a": 8.15, "b": 8.236, "c": 7.008, "beta": 124.71}, "sites": [["Cu", "4b", 0, 0.2234, 0], ["Zn", "2a", 0.4683, 0, 0.4627], ["Si", "2a", 0.0046, 0, 0.4626], ["Te", "2a", 0.6222, 0, 0.2084], ["Te", "4b", 0.12, 0.2422, 0.7334], ["S", "2a", 0.1074, 0, 0.2331]], "relaxed_in": "r²SCAN", "starting_structure": "a calculated one from the Open Quantum Materials Database"}, "values": {"host_band_gap_eV": 1.11, "stable_charges": [0], "transition_levels": []}, "ground_state": {"method": "r²SCAN", "program": "our DFT code", "energy_above_hull_meV_per_atom": 48, "magnetic_order": "none"}, "notes_on_the_results": {"notes": ["VASP then ran HSE06 on one of the defect's structures and on the perfect cell, with the atoms held. Those are the states that were stable in r²SCAN or might become so, and the hybrid hasn't tested any other charge. The valence-band top is the perfect cell's highest level, moved by r²SCAN's step from its k-point to the true top, and the gap of 1.1 eV is HSE06's by our DFT code. These values leave out spin–orbit coupling, which narrows the ground state's gap by 0.06 eV.", "The defect is neutral at every Fermi level, with no level found in the gap. No positive state was found to be stable in the gap. No negative state was found to be stable in the gap.", "Counting from the valence-band top, the study from r²SCAN's energies, in the same gap, has no level in the gap.", "At a charge of 0, it has 2 Cu at 2.52 Å, 1 Si at 2.52 Å and 1 Zn at 2.64 Å, where S had 1 Si at 2.20 Å, 2 Cu at 2.28 Å and 1 Zn at 2.42 Å."]}, "run_times": {"this_property": ["Our DFT code, r²SCAN single point (8 atoms, 60 k-points): 8 s on 4 vCPUs (Intel Xeon 6975P-C).", "Our DFT code, HSE06 single point with band energies (8 atoms, 75 k-points, bands at 3 k-points): 1.8 min on 16 vCPUs (AMD EPYC).", "Our DFT code, r²SCAN single point with band energies (8 atoms, 100 k-points, bands at 4 k-points): 17 s on 4 vCPUs (Intel Xeon Platinum 8488C).", "Our DFT code, r²SCAN DFPT Γ-point phonons, permittivity and Born charges with their ground state (8 atoms, 200 k-points, further k-points of its own for the field's response): 2.2 min on 16 vCPUs (AMD EPYC).", "pydefect, finite-size charge corrections, 14 runs: 2 to 3 s each on 4 vCPUs, summing to 29 s.", "Its runs, timed or not, include those on the perfect crystal, and the semilocal search for the defect's structures."]}}